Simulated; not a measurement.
{"series": "Core levels after adsorption of H2O on hydroxylated (0001) faces of semiconductors", "what_changes": "the compound", "about": "These values are gathered from the members' own records, and the series may have further members that aren't given here. A pair of members is compared in the methods that have both. The methods disagree on it if two put it in opposite orders, each by more than any stated margin, and it's otherwise too close to tell if one is within that margin. Signs are counted likewise. A percentage is null where the mean size is within the margin. Agreement between methods doesn't show that they're right.", "quantities": [{"quantity": "O 1s binding energy from the clean face's vacuum level, in eV", "methods_and_checks": ["Plane-wave PAW DFT in VASP 6.6.1, as the difference of total energies with and without a core hole, corrected on a surface for the hole's periodic images. Each functional takes the same structure, which r²SCAN+rVV10 in our DFT code relaxed, mostly from a learned potential's proposal. Each element's binding energies are tied to one measured line, so the functionals' agreement on their size shows little, and it's their changes between members that test them. The runs have a frozen core, and on our test molecules r²SCAN's 2p shifts of Al, Si, P and S were on average 6 to 7% larger than all-electron PySCF's, by up to 0.6 eV, and some metals' were off by as large a share or more. A small shift whose initial- and final-state parts nearly cancel can be off by a larger one. A member with unlike atoms of an element gives the sort that its note names. Unless the quantity names an element, that atom can be of another element from one member to the next, as the one that binds comes first. Outside metals each face has its own zero, its vacuum level, so a change of binding energy between faces includes that of their potentials, and spectra wouldn't show it as it stands. Members can differ in their site and coverage, and their own records have the known errors."], "members": [{"member": "AlN(0001), with OH on three in four of the top Al atoms and H₂O on the rest", "note": "1s of O in H2O (which has no bond to the surface), bonded to 3 H; its own record has a doubt; its sort is unchecked against measurements", "r²SCAN": 538.15, "HSE06": 538.18, "PBEsol": 538.02}, {"member": "hydroxylated wurtzite ZnO(0001), with 5.6 bridging OH per nm²", "note": "1s of O in H2O, bonded to 2 H, and to Zn of the surface; its own record has a doubt", "r²SCAN": 535.4, "HSE06": 535.38, "PBEsol": 535.38}], "agreement": {"margin": 0.1, "all methods": {"on_each_member's_sign": {"agree": 2, "disagree": 0}, "on_each_pair's_order": {"agree": 1, "disagree": 0}}, "HSE06 against r²SCAN": {"on_each_member's_sign": {"agree": 2, "disagree": 0}, "on_each_pair's_order": {"agree": 1, "disagree": 0}, "mean_difference": 0.005, "mean_absolute_difference_as_percent_of_the_mean_size": 0.0, "mean_absolute_difference_in_changes_between_members_as_percent_of_their_mean_size": 1.8}, "PBEsol against r²SCAN": {"on_each_member's_sign": {"agree": 2, "disagree": 0}, "on_each_pair's_order": {"agree": 1, "disagree": 0}, "mean_difference": -0.075, "mean_absolute_difference_as_percent_of_the_mean_size": 0.0, "mean_absolute_difference_in_changes_between_members_as_percent_of_their_mean_size": 4.0}}}, {"quantity": "shift from free H2O's O bonded to 2 H, in eV", "methods_and_checks": ["Plane-wave PAW DFT in VASP 6.6.1, as the difference of total energies with and without a core hole, corrected on a surface for the hole's periodic images. Each functional takes the same structure, which r²SCAN+rVV10 in our DFT code relaxed, mostly from a learned potential's proposal. Each element's binding energies are tied to one measured line, so the functionals' agreement on their size shows little, and it's their changes between members that test them. The runs have a frozen core, and on our test molecules r²SCAN's 2p shifts of Al, Si, P and S were on average 6 to 7% larger than all-electron PySCF's, by up to 0.6 eV, and some metals' were off by as large a share or more. A small shift whose initial- and final-state parts nearly cancel can be off by a larger one. A member with unlike atoms of an element gives the sort that its note names. Unless the quantity names an element, that atom can be of another element from one member to the next, as the one that binds comes first. Outside metals each face has its own zero, its vacuum level, so a change of binding energy between faces includes that of their potentials, and spectra wouldn't show it as it stands. Members can differ in their site and coverage, and their own records have the known errors."], "members": [{"member": "AlN(0001), with OH on three in four of the top Al atoms and H₂O on the rest", "note": "1s of O in H2O (which has no bond to the surface), bonded to 3 H; counted from free H2O's O bonded to 2 H; its own record has a doubt; its sort is unchecked against measurements", "r²SCAN": -1.75, "HSE06": -1.72, "PBEsol": -1.88}, {"member": "hydroxylated wurtzite ZnO(0001), with 5.6 bridging OH per nm²", "note": "1s of O in H2O, bonded to 2 H, and to Zn of the surface; counted from free H2O's O bonded to 2 H; its own record has a doubt", "r²SCAN": -4.5, "HSE06": -4.52, "PBEsol": -4.52}], "agreement": {"margin": 0.1, "all methods": {"on_each_member's_sign": {"agree": 2, "disagree": 0}, "on_each_pair's_order": {"agree": 1, "disagree": 0}}, "HSE06 against r²SCAN": {"on_each_member's_sign": {"agree": 2, "disagree": 0}, "on_each_pair's_order": {"agree": 1, "disagree": 0}, "mean_difference": 0.005, "mean_absolute_difference_as_percent_of_the_mean_size": 0.8, "mean_absolute_difference_in_changes_between_members_as_percent_of_their_mean_size": 1.8}, "PBEsol against r²SCAN": {"on_each_member's_sign": {"agree": 2, "disagree": 0}, "on_each_pair's_order": {"agree": 1, "disagree": 0}, "mean_difference": -0.075, "mean_absolute_difference_as_percent_of_the_mean_size": 2.4, "mean_absolute_difference_in_changes_between_members_as_percent_of_their_mean_size": 4.0}}}]}